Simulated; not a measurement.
{"formula": "Ta2Ni2Zn", "space_group": "P4/mbm", "property": "relaxed structure and formation energy", "method": {"name": "r²SCAN", "program": "dft", "known_error": "On alloys and other crystals with few anions or none in our tests, it missed measured formation enthalpies by 0.05 eV per atom and volumes by 1.5% on average. Its competing phases and elements may have used any of our builds. Put on one zero, their energies agreed within 0.13 meV per atom in nine of ten, but about one magnetic run in fifty ended in another state."}, "notes": ["A learned potential took the relaxation's first steps, and DFT finished it. No distortion of lower symmetry was looked for, except any that an order of spins or orbitals brings, so the crystal may be unstable against one.", "The values with spin–orbit coupling rest on a further run, with no atom moved. All the others leave it out.", "The hull is built from a list of measured and predicted phases of these elements, in the same method. Most of those were relaxed by a learned potential and then loosely by DFT, which in a few left the potential's cell as it was.", "In our tests the cohesive energies of 22 transition metals missed by 0.4 eV per atom on average, and a compound carries its elements' errors in proportion.", "The states at the Fermi level are averaged over about 0.1 eV.", "The formation energy is relative to bcc Ta, ferromagnetic fcc Ni and hcp Zn.", "Our list of phases has no other structure of this formula, so none was compared."], "values": {"formation_energy_eV_per_atom": -0.172, "energy_above_hull_meV_per_atom": 88, "cohesive_energy_eV_per_atom": 5.51, "band_gap_eV": 0.0, "states_at_fermi_level_per_eV_per_atom": 0.59, "unenhanced_sommerfeld_coefficient_mJ_per_K2_per_mol_of_atoms": 1.4, "density_g_per_cm3": 12.69, "volume_Å3_per_atom": 14.25, "magnetic_order": "none", "formation_energy_with_spin_orbit_eV_per_atom": -0.174, "band_gap_with_spin_orbit_eV": 0.0, "states_at_fermi_level_with_spin_orbit_per_eV_per_atom": 0.61, "dimensions_of_bonding": 3, "is_polar": false, "nearest_neighbours_Å": {"Ni–Ni": 2.39, "Ta–Ni": 2.47, "Ni–Zn": 2.64}, "neighbours": {"Ta": "6 Ni (2 at 2.47 and 4 at 2.58 Å), 4 Zn at 2.94 Å and 2 Ta at 3.18 Å", "Ni": "1 Ni at 2.39 Å, 6 Ta (2 at 2.47 and 4 at 2.58 Å) and 2 Zn at 2.64 Å", "Zn": "4 Ni at 2.64 Å, 8 Ta at 2.94 Å and 2 Zn at 3.18 Å"}, "lowest_mixture_of_other_formulas": [{"formula": "TaNi3", "space_group": "I4/mmm", "share_of_atoms": 0.4, "formation_energy_eV_per_atom": -0.341, "structure_is_from": "the Materials Project"}, {"formula": "Ta2Ni", "space_group": "I4/mcm", "share_of_atoms": 0.3, "formation_energy_eV_per_atom": -0.253, "structure_is_from": "the Materials Project"}, {"formula": "TaZn2", "space_group": "P6_3/mmc", "share_of_atoms": 0.3, "formation_energy_eV_per_atom": -0.16, "structure_is_from": "the Materials Project"}], "energy_above_that_mixture_meV_per_atom": 88}, "structure": {"cell": {"a": 6.692, "c": 3.182}, "sites": [["Ta", "4g", 0.1739, 0.6739, 0], ["Ni", "4h", 0.3735, 0.8735, 0.5], ["Zn", "2b", 0, 0, 0.5]], "relaxed_in": "r²SCAN", "before_relaxation": {"source": "a calculated one from the Alexandria database", "space_group": "P4/mbm", "cell": {"a": 6.761, "c": 3.207}, "sites": [["Ta", "4g", 0.1732, 0.6732, 0], ["Ni", "4h", 0.3737, 0.8737, 0.5], ["Zn", "2b", 0, 0, 0.5]]}}, "notes_on_the_results": {"notes": ["No lower state came from starting with parallel or opposed spins."]}, "run_times": {"relaxation_and_ground_state": ["The learned potential PET-OMat, first guess at the structure, which DFT may not use (10 atoms): 11 s on 4 vCPUs (AMD EPYC).", "r²SCAN single point, 10 runs: from 11 s (10 atoms, 216 k-points, light settings) to 49 s (20 atoms, 108 k-points, spin-polarised, light settings) on 4 vCPUs (Intel Xeon), summing to 4.5 min.", "r²SCAN single point (20 atoms, 108 k-points, spin-polarised, light settings): 15 s on 16 vCPUs (Intel Xeon).", "r²SCAN relaxation (10 atoms, 252 k-points, 6 steps): 30 s on 4 vCPUs (Intel Xeon).", "r²SCAN single point with band energies (10 atoms, 300 k-points, bands at 168 k-points): 16 s on 16 vCPUs (Intel Xeon).", "r²SCAN single point with density of states (10 atoms, 225 k-points, 1,800-point k-mesh for the density of states): 16 s on 16 vCPUs (Intel Xeon).", "r²SCAN+SOC single point with density of states (10 atoms, 225 k-points, 1,800-point k-mesh for the density of states): 46 s on 16 vCPUs (Intel Xeon).", "Together these used 46 vCPU-minutes."]}}